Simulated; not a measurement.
{"material": "amorphous Al₀.₆Si₀.₄O₁.₇ on InGaP₂", "family": "amorphous insulators on silicon, germanium and other cubic channels", "design": {"channel": "InGaP2", "host": "Al", "guest": "Si", "share": 0.4, "nitrogen": 0}, "what": "one periodic stack of amorphous Al₀.₆Si₀.₄O₁.₇ and InGaP₂(001), with two interfaces", "formula": "Al34Ga24In24O109P40Si23", "method": "A stack is periodic, with two abrupt interfaces on InGaP₂(001), and has no native oxide, interlayer, hydrogen or fixed charge. Both of the channel's faces end in Ga and In. The insulator has just enough extra anions to take the electrons of the faces' cut bonds. The channel is an unstrained, ordered cell of eight atoms, and not a random alloy. The insulator was melted and quenched between the faces by the learned potential PET-MAD, with every mass set to 25 u, under restraints that keep the channel whole, its back bonds free of anions, the anions apart and the film unpolarised. Then r²SCAN relaxed it for up to about eight steps at one k-point, with the channel's inner planes held, and lined up the two sides by the potentials at their atoms. The insulator's edges are medians over 6 cells of the glass alone, which PET-MAD quenched and r²SCAN relaxed. They are from PBE0 with 1/ε∞ of exact exchange, in one snapshot of PET-MAD's zero-point and 300 K vibrations. The channel's edges are HSE06's at r²SCAN's lattice, with the valence edge raised as spin–orbit coupling raises r²SCAN's. The code is our DFT code, but for the channel's lattice and spin–orbit shift and the glass's ε∞, which are VASP's.", "check_against_measurements": {"summary": "This method failed its check, against internal photoemission from one group on 12 channels and photoemission from seven groups on silicon. Between channels, a change in the insulator's conduction edge over the channel's valence edge was 0.68 eV off (root mean square), where 0.5 was allowed and predicting no change gives 0.70. A change of insulator was 0.69 eV off for electrons, against 0.64, and 0.87 for holes, against 0.92. Without silica, both were about twice as far off as predicting no change. Against internal photoemission, the conduction edges of insulators other than silica lay 0.5 eV too low on silicon, on average, and 0.5 eV too high on germanium. Barriers for holes were 0.7 eV too high on average, and Al₂O₃'s and HfO₂'s on silicon 0.9 to 2.3 eV too high. Nine of the alloy channels weren't compared, SiGe among them. The channel's gap, which the barrier for electrons subtracts, is unchecked, as are the density, the permittivity and the bonds.", "properties": {}}, "caveats": ["The potential feels no long-range field, and it sets where the ions near the interface end up, and so the interface's dipole. Melting eight pairs again in r²SCAN moved their mean barriers by up to 0.7 eV, and the standard errors leave that out.", "A stack has a gap if r²SCAN gives it over 0.3 eV at its one k-point. The others are averaged in, and the mean is unsound if they are the majority.", "By our own rule, a cell is partly crystallised if its cations' strongest Bragg peak is over half a perfect crystal's. Glassy ones have 0.15 to 0.4 of it, and some lie between.", "The hybrid's gaps of these glasses can miss those of real films by about 2 eV either way. Silica's is 9.9 eV against a measured 8.9 (Afanas'ev and Stesmans, 2000)."], "this_stack": {"electron_barrier_ev": 3.623, "hole_barrier_ev": 2.776, "r2scan_gap_at_one_k_point_ev": 1.623}, "mean_of_all_stacks": {"electron_barrier_ev": 2.999, "hole_barrier_ev": 3.4, "percent_with_a_gap": 100.0}, "partly_crystallised": false, "strongest_bragg_peak_of_the_cations": 0.204, "mean_atom_of_the_channel_faces": {"bonds_to_insulator_anions": 2.312, "bonds_to_insulator_cations": 0.438, "bonds_along_the_face": 0.0, "share_with_under_four_bonds": 0.0}, "largest_force_left_ev_angstrom": 0.115, "quench_ps": 13.8, "structure_from_learned_potential": {"lattice_angstrom": [[11.355, 0.0, 0.0], [0.0, 11.355, 0.0], [0.0, 0.0, 33.429]], "sites_fractional": [["Ga", 0.9842, 0.0244, 0.418], ["In", 0.224, 0.2205, 0.4238], ["Ga", 0.0123, 0.4995, 0.4222], ["In", 0.2564, 0.7706, 0.4124], ["Ga", 0.4891, 0.0018, 0.4117], ["In", 0.7145, 0.2015, 0.4365], ["Ga", 0.5289, 0.5245, 0.4324], ["In", 0.7655, 0.7617, 0.4272], ["P", 0.1256, 0.3757, 0.3793], ["P", 0.3735, 0.1309, 0.376], ["P", 0.1029, 0.8868, 0.3793], ["P", 0.3991, 0.6243, 0.385], ["P", 0.6137, 0.3661, 0.3921], ["P", 0.8675, 0.1442, 0.3791], ["P", 0.6244, 0.8751, 0.381], ["P", 0.8879, 0.6271, 0.3837], ["Ga", 0.0012, 0.2564, 0.339], ["In", 0.2457, 0.9976, 0.3363], ["Ga", 0.9965, 0.7492, 0.3392], ["In", 0.2592, 0.503, 0.3398], ["Ga", 0.5005, 0.2564, 0.3406], ["In", 0.7529, 0.0023, 0.3378], ["Ga", 0.5061, 0.7515, 0.3398], ["In", 0.7482, 0.4954, 0.3435], ["P", 0.1144, 0.125, 0.2972], ["P", 0.3856, 0.375, 0.2972], ["P", 0.1144, 0.625, 0.2972], ["P", 0.3856, 0.875, 0.2972], ["P", 0.6144, 0.125, 0.2972], ["P", 0.8856, 0.375, 0.2972], ["P", 0.6144, 0.625, 0.2972], ["P", 0.8856, 0.875, 0.2972], ["Ga", 0.0, 0.0, 0.2547], ["In", 0.25, 0.25, 0.2547], ["Ga", 0.0, 0.5, 0.2547], ["In", 0.25, 0.75, 0.2547], ["Ga", 0.5, 0.0, 0.2547], ["In", 0.75, 0.25, 0.2547], ["Ga", 0.5, 0.5, 0.2547], ["In", 0.75, 0.75, 0.2547], ["P", 0.1144, 0.375, 0.2123], ["P", 0.3856, 0.125, 0.2123], ["P", 0.1144, 0.875, 0.2123], ["P", 0.3856, 0.625, 0.2123], ["P", 0.6144, 0.375, 0.2123], ["P", 0.8856, 0.125, 0.2123], ["P", 0.6144, 0.875, 0.2123], ["P", 0.8856, 0.625, 0.2123], ["Ga", 0.0, 0.25, 0.1698], ["In", 0.25, 0.0, 0.1698], ["Ga", 0.0, 0.75, 0.1698], ["In", 0.25, 0.5, 0.1698], ["Ga", 0.5, 0.25, 0.1698], ["In", 0.75, 0.0, 0.1698], ["Ga", 0.5, 0.75, 0.1698], ["In", 0.75, 0.5, 0.1698], ["P", 0.1144, 0.125, 0.1274], ["P", 0.3856, 0.375, 0.1274], ["P", 0.1144, 0.625, 0.1274], ["P", 0.3856, 0.875, 0.1274], ["P", 0.6144, 0.125, 0.1274], ["P", 0.8856, 0.375, 0.1274], ["P", 0.6144, 0.625, 0.1274], ["P", 0.8856, 0.875, 0.1274], ["Ga", 0.0023, 0.0035, 0.0835], ["In", 0.253, 0.2471, 0.0843], ["Ga", 0.0007, 0.5016, 0.0847], ["In", 0.2507, 0.747, 0.0856], ["Ga", 0.5037, 0.9987, 0.0853], ["In", 0.7622, 0.2447, 0.0838], ["Ga", 0.5043, 0.4966, 0.0855], ["In", 0.7443, 0.7553, 0.0869], ["P", 0.1215, 0.3773, 0.0403], ["P", 0.3957, 0.1241, 0.0422], ["P", 0.1219, 0.8774, 0.0424], ["P", 0.3832, 0.6178, 0.0448], ["P", 0.6301, 0.3771, 0.0441], ["P", 0.9013, 0.1302, 0.0367], ["P", 0.6171, 0.8773, 0.0409], ["P", 0.8839, 0.6358, 0.0466], ["Ga", 0.0482, 0.2351, 0.9946], ["In", 0.2791, 0.9768, 0.0021], ["Ga", 0.9768, 0.7785, 0.0044], ["In", 0.2752, 0.4741, 0.997], ["Ga", 0.5157, 0.2537, 0.0023], ["In", 0.749, 0.0093, 0.9986], ["Ga", 0.5027, 0.7371, 0.0038], ["In", 0.749, 0.5243, 0.003], ["O", 0.6215, 0.1591, 0.6796], ["O", 0.5881, 0.5863, 0.7069], ["O", 0.954, 0.0887, 0.918], ["O", 0.4789, 0.8023, 0.5023], ["Al", 0.4588, 0.9749, 0.8522], ["Al", 0.9403, 0.9846, 0.6704], ["O", 0.7284, 0.2394, 0.5549], ["Si", 0.3797, 0.5816, 0.775], ["Al", 0.0888, 0.4785, 0.6895], ["O", 0.0578, 0.1482, 0.4485], ["O", 0.515, 0.1995, 0.5251], ["O", 0.1952, 0.1654, 0.9775], ["O", 0.6044, 0.1463, 0.9739], ["O", 0.2539, 0.5202, 0.7844], ["Si", 0.2564, 0.6017, 0.9186], ["Al", 0.8198, 0.0111, 0.7396], ["Si", 0.7134, 0.9593, 0.819], ["O", 0.7698, 0.4447, 0.8702], ["O", 0.128, 0.3388, 0.8057], ["O", 0.1428, 0.3305, 0.4767], ["Si", 0.1366, 0.8529, 0.8142], ["Al", 0.3763, 0.6982, 0.6065], ["Al", 0.2378, 0.6471, 0.6668], ["Si", 0.6704, 0.5463, 0.4975], ["Al", 0.9265, 0.5028, 0.8519], ["Al", 0.1004, 0.6538, 0.5799], ["Al", 0.3674, 0.8822, 0.4836], ["Al", 0.6208, 0.7996, 0.5179], ["Al", 0.2746, 0.4467, 0.5844], ["O", 0.7434, 0.151, 0.7522], ["Si", 0.3436, 0.7086, 0.8465], ["Al", 0.4437, 0.2211, 0.8747], ["O", 0.9425, 0.7022, 0.7443], ["O", 0.3679, 0.5866, 0.9494], ["O", 0.7679, 0.92, 0.7768], ["Al", 0.6112, 0.2136, 0.7272], ["O", 0.1501, 0.8931, 0.7691], ["Al", 0.6167, 0.0896, 0.9246], ["O", 0.0144, 0.3067, 0.9472], ["O", 0.6952, 0.7882, 0.6274], ["O", 0.362, 0.1042, 0.8495], ["O", 0.2601, 0.2498, 0.6892], ["O", 0.3283, 0.3913, 0.5383], ["Si", 0.9799, 0.7313, 0.6988], ["O", 0.9384, 0.3657, 0.4429], ["O", 0.2284, 0.744, 0.8229], ["Si", 0.6001, 0.8663, 0.5994], ["O", 0.848, 0.6376, 0.8326], ["Si", 0.0851, 0.1275, 0.6117], ["Al", 0.6427, 0.3449, 0.8655], ["O", 0.095, 0.6436, 0.6887], ["Al", 0.4622, 0.4778, 0.5422], ["Si", 0.2731, 0.1182, 0.6717], ["O", 0.7209, 0.8534, 0.4803], ["O", 0.9045, 0.417, 0.5778], ["Al", 0.8881, 0.9557, 0.9271], ["O", 0.6888, 0.305, 0.814], ["O", 0.4328, 0.6547, 0.8135], ["O", 0.0242, 0.5393, 0.8083], ["Si", 0.5393, 0.1119, 0.6442], ["O", 0.2481, 0.7699, 0.4756], ["O", 0.3779, 0.9011, 0.4309], ["O", 0.5974, 0.9768, 0.633], ["Si", 0.0173, 0.392, 0.6049], ["Al", 0.0146, 0.2149, 0.8969], ["O", 0.1738, 0.4916, 0.9352], ["O", 0.7332, 0.6611, 0.903], ["Si", 0.8267, 0.9555, 0.4865], ["Al", 0.0194, 0.4484, 0.9238], ["O", 0.8984, 0.9003, 0.9787], ["O", 0.1757, 0.9488, 0.8474], ["O", 0.7486, 0.8735, 0.8548], ["Al", 0.9503, 0.6818, 0.7948], ["O", 0.6657, 0.6536, 0.5281], ["O", 0.188, 0.7258, 0.9176], ["O", 0.4122, 0.087, 0.6623], ["O", 0.3874, 0.6869, 0.6598], ["O", 0.0237, 0.8605, 0.6869], ["O", 0.2183, 0.1069, 0.6269], ["O", 0.0762, 0.2651, 0.5955], ["O", 0.2866, 0.5333, 0.4771], ["Si", 0.4437, 0.1487, 0.488], ["Al", 0.3322, 0.3684, 0.6688], ["O", 0.548, 0.1833, 0.603], ["Si", 0.1901, 0.6376, 0.4859], ["Si", 0.0099, 0.2756, 0.4724], ["O", 0.3386, 0.3617, 0.6184], ["O", 0.4913, 0.342, 0.8437], ["Al", 0.8581, 0.7666, 0.6234], ["O", 0.5637, 0.3936, 0.5659], ["Al", 0.2785, 0.3839, 0.4906], ["O", 0.4741, 0.8066, 0.5949], ["O", 0.0082, 0.7975, 0.8221], ["O", 0.4124, 0.8366, 0.9712], ["O", 0.3223, 0.5957, 0.8758], ["O", 0.7712, 0.0934, 0.8278], ["O", 0.5057, 0.9927, 0.9042], ["O", 0.2873, 0.0013, 0.9377], ["Si", 0.5519, 0.4588, 0.7204], ["O", 0.4387, 0.3862, 0.979], ["O", 0.3955, 0.8296, 0.8715], ["O", 0.3607, 0.2608, 0.4691], ["O", 0.0174, 0.6695, 0.9688], ["O", 0.0048, 0.4224, 0.6516], ["O", 0.5614, 0.8307, 0.7019], ["O", 0.6712, 0.6008, 0.45], ["O", 0.2402, 0.494, 0.6767], ["Al", 0.6686, 0.8833, 0.6727], ["O", 0.5998, 0.4599, 0.914], ["O", 0.5405, 0.112, 0.4517], ["O", 0.8177, 0.4795, 0.9472], ["O", 0.59, 0.6113, 0.9792], ["O", 0.6477, 0.3663, 0.7377], ["Al", 0.1158, 0.0163, 0.7406], ["O", 0.9055, 0.9106, 0.4468], ["O", 0.4672, 0.3887, 0.6917], ["O", 0.5706, 0.9725, 0.8194], ["O", 0.0627, 0.0324, 0.5763], ["O", 0.6546, 0.8948, 0.5571], ["O", 0.9958, 0.1108, 0.6486], ["Si", 0.5914, 0.2544, 0.5634], ["Al", 0.5383, 0.3327, 0.7905], ["Si", 0.1231, 0.4628, 0.7821], ["O", 0.7888, 0.9586, 0.6913], ["O", 0.3796, 0.2171, 0.923], ["O", 0.8782, 0.6922, 0.6675], ["Al", 0.3961, 0.8948, 0.9234], ["O", 0.9107, 0.2561, 0.7913], ["O", 0.601, 0.2077, 0.8897], ["Al", 0.4868, 0.7016, 0.7016], ["Al", 0.5022, 0.5067, 0.9525], ["O", 0.0712, 0.4435, 0.7387], ["Si", 0.0467, 0.2222, 0.8014], ["O", 0.9743, 0.7467, 0.5856], ["O", 0.5284, 0.4957, 0.4917], ["Si", 0.261, 0.1459, 0.9343], ["O", 0.7848, 0.0871, 0.4762], ["O", 0.3827, 0.573, 0.5753], ["O", 0.9294, 0.8192, 0.9027], ["O", 0.7369, 0.9983, 0.9349], ["O", 0.2165, 0.027, 0.7025], ["O", 0.1448, 0.6501, 0.5306], ["Al", 0.8192, 0.7485, 0.8699], ["O", 0.1221, 0.493, 0.5889], ["O", 0.5061, 0.2073, 0.7649], ["O", 0.4788, 0.4718, 0.7678], ["O", 0.3751, 0.6624, 0.7364], ["O", 0.762, 0.4443, 0.5055], ["Si", 0.7337, 0.5235, 0.9104], ["O", 0.9651, 0.0413, 0.7277], ["O", 0.1311, 0.1264, 0.7805], ["O", 0.3622, 0.035, 0.4956], ["O", 0.9392, 0.2608, 0.5122], ["Si", 0.7789, 0.2026, 0.7968], ["Al", 0.9595, 0.9232, 0.5738], ["Al", 0.0316, 0.7125, 0.9196], ["O", 0.8869, 0.9194, 0.6209], ["O", 0.2162, 0.6957, 0.6144], ["Al", 0.8324, 0.3416, 0.5393], ["O", 0.1757, 0.1726, 0.8969], ["O", 0.9868, 0.369, 0.878], ["O", 0.8934, 0.9312, 0.5272], ["Al", 0.1912, 0.0968, 0.8474], ["O", 0.0892, 0.616, 0.4514], ["O", 0.0423, 0.1611, 0.8454], ["O", 0.9864, 0.5803, 0.8952]]}, "structure_after_r2scan": {"lattice_angstrom": [[11.355, 0.0, 0.0], [0.0, 11.355, 0.0], [0.0, 0.0, 33.429]], "sites_fractional": [["Ga", 0.9816, 0.0213, 0.4189], ["In", 0.223, 0.2178, 0.424], ["Ga", 0.0146, 0.4973, 0.4216], ["In", 0.2499, 0.7654, 0.4144], ["Ga", 0.4851, 0.9979, 0.4126], ["In", 0.712, 0.1978, 0.4381], ["Ga", 0.5239, 0.5213, 0.4335], ["In", 0.7618, 0.7558, 0.4283], ["P", 0.1265, 0.3728, 0.379], ["P", 0.3721, 0.1289, 0.3761], ["P", 0.101, 0.8846, 0.3799], ["P", 0.3967, 0.6247, 0.3855], ["P", 0.61, 0.3633, 0.393], ["P", 0.8653, 0.1434, 0.3801], ["P", 0.6225, 0.8721, 0.3819], ["P", 0.8871, 0.6254, 0.3841], ["Ga", 0.9994, 0.2541, 0.3394], ["In", 0.2439, 0.9949, 0.3368], ["Ga", 0.9952, 0.7481, 0.3394], ["In", 0.2593, 0.5032, 0.34], ["Ga", 0.4994, 0.2556, 0.341], ["In", 0.7512, 0.0005, 0.3386], ["Ga", 0.5043, 0.7507, 0.34], ["In", 0.7456, 0.4927, 0.3445], ["P", 0.1144, 0.125, 0.2972], ["P", 0.3856, 0.375, 0.2972], ["P", 0.1144, 0.625, 0.2972], ["P", 0.3856, 0.875, 0.2972], ["P", 0.6144, 0.125, 0.2972], ["P", 0.8856, 0.375, 0.2972], ["P", 0.6144, 0.625, 0.2972], ["P", 0.8856, 0.875, 0.2972], ["Ga", 0.0, 0.0, 0.2547], ["In", 0.25, 0.25, 0.2547], ["Ga", 0.0, 0.5, 0.2547], ["In", 0.25, 0.75, 0.2547], ["Ga", 0.5, 0.0, 0.2547], ["In", 0.75, 0.25, 0.2547], ["Ga", 0.5, 0.5, 0.2547], ["In", 0.75, 0.75, 0.2547], ["P", 0.1144, 0.375, 0.2123], ["P", 0.3856, 0.125, 0.2123], ["P", 0.1144, 0.875, 0.2123], ["P", 0.3856, 0.625, 0.2123], ["P", 0.6144, 0.375, 0.2123], ["P", 0.8856, 0.125, 0.2123], ["P", 0.6144, 0.875, 0.2123], ["P", 0.8856, 0.625, 0.2123], ["Ga", 0.0, 0.25, 0.1698], ["In", 0.25, 0.0, 0.1698], ["Ga", 0.0, 0.75, 0.1698], ["In", 0.25, 0.5, 0.1698], ["Ga", 0.5, 0.25, 0.1698], ["In", 0.75, 0.0, 0.1698], ["Ga", 0.5, 0.75, 0.1698], ["In", 0.75, 0.5, 0.1698], ["P", 0.1144, 0.125, 0.1274], ["P", 0.3856, 0.375, 0.1274], ["P", 0.1144, 0.625, 0.1274], ["P", 0.3856, 0.875, 0.1274], ["P", 0.6144, 0.125, 0.1274], ["P", 0.8856, 0.375, 0.1274], ["P", 0.6144, 0.625, 0.1274], ["P", 0.8856, 0.875, 0.1274], ["Ga", 0.0001, 0.0041, 0.0834], ["In", 0.2496, 0.2491, 0.0839], ["Ga", 0.9978, 0.5022, 0.0845], ["In", 0.2472, 0.7505, 0.0857], ["Ga", 0.501, 0.9995, 0.085], ["In", 0.7594, 0.2463, 0.0837], ["Ga", 0.5014, 0.4977, 0.0859], ["In", 0.7421, 0.7574, 0.0867], ["P", 0.1137, 0.3754, 0.0393], ["P", 0.3894, 0.1225, 0.042], ["P", 0.1153, 0.8766, 0.0419], ["P", 0.3773, 0.6168, 0.0458], ["P", 0.6214, 0.3748, 0.0446], ["P", 0.8951, 0.1286, 0.0365], ["P", 0.6104, 0.8754, 0.0405], ["P", 0.8776, 0.6329, 0.0464], ["Ga", 0.0396, 0.2306, 0.9935], ["In", 0.2707, 0.9773, 0.0011], ["Ga", 0.9698, 0.7742, 0.0042], ["In", 0.2695, 0.4737, 0.998], ["Ga", 0.5077, 0.2515, 0.0018], ["In", 0.7415, 0.0079, 0.9982], ["Ga", 0.4924, 0.7354, 0.0034], ["In", 0.7339, 0.5257, 0.004], ["O", 0.6115, 0.1518, 0.6797], ["O", 0.5789, 0.5835, 0.7095], ["O", 0.9451, 0.0766, 0.9194], ["O", 0.4821, 0.7967, 0.5008], ["Al", 0.4481, 0.9699, 0.8514], ["Al", 0.9284, 0.9747, 0.6712], ["O", 0.7258, 0.2322, 0.5567], ["Si", 0.3674, 0.5728, 0.7752], ["Al", 0.0793, 0.4721, 0.6903], ["O", 0.0565, 0.1475, 0.4481], ["O", 0.5155, 0.1971, 0.5248], ["O", 0.1841, 0.1581, 0.9761], ["O", 0.5956, 0.1435, 0.9735], ["O", 0.2426, 0.5111, 0.7864], ["Si", 0.2492, 0.5937, 0.9167], ["Al", 0.8105, 0.005, 0.7409], ["Si", 0.7031, 0.9537, 0.8195], ["O", 0.756, 0.4362, 0.8713], ["O", 0.1155, 0.3288, 0.8062], ["O", 0.1397, 0.3294, 0.4775], ["Si", 0.1267, 0.8418, 0.8155], ["Al", 0.3681, 0.6897, 0.6074], ["Al", 0.2299, 0.6382, 0.6678], ["Si", 0.6666, 0.5391, 0.4981], ["Al", 0.9097, 0.4925, 0.8526], ["Al", 0.0923, 0.644, 0.5802], ["Al", 0.3679, 0.8774, 0.4844], ["Al", 0.6212, 0.7919, 0.5189], ["Al", 0.2689, 0.4377, 0.5855], ["O", 0.7313, 0.1432, 0.7526], ["Si", 0.3385, 0.7029, 0.8461], ["Al", 0.4306, 0.2139, 0.8742], ["O", 0.9337, 0.6925, 0.7455], ["O", 0.3543, 0.5854, 0.9505], ["O", 0.7598, 0.9132, 0.7779], ["Al", 0.6015, 0.2073, 0.7271], ["O", 0.1387, 0.8827, 0.7704], ["Al", 0.6068, 0.0854, 0.9243], ["O", 0.0057, 0.2983, 0.9454], ["O", 0.6856, 0.7797, 0.6296], ["O", 0.3504, 0.0969, 0.8486], ["O", 0.254, 0.2438, 0.6918], ["O", 0.3249, 0.3827, 0.5396], ["Si", 0.9712, 0.7225, 0.7002], ["O", 0.9386, 0.3655, 0.4424], ["O", 0.2204, 0.7343, 0.8235], ["Si", 0.5923, 0.8569, 0.6006], ["O", 0.8352, 0.6291, 0.8335], ["Si", 0.0731, 0.119, 0.6139], ["Al", 0.6269, 0.34, 0.8652], ["O", 0.0873, 0.6368, 0.6899], ["Al", 0.4579, 0.4694, 0.5436], ["Si", 0.2643, 0.1125, 0.6741], ["O", 0.7209, 0.8461, 0.4814], ["O", 0.8984, 0.4121, 0.5776], ["Al", 0.8759, 0.9444, 0.9273], ["O", 0.6761, 0.2991, 0.8139], ["O", 0.425, 0.6498, 0.8121], ["O", 0.0114, 0.5289, 0.8094], ["Si", 0.5294, 0.1041, 0.6444], ["O", 0.2486, 0.7655, 0.4778], ["O", 0.3724, 0.8983, 0.4315], ["O", 0.5864, 0.9679, 0.6339], ["Si", 0.0097, 0.3846, 0.6053], ["Al", 0.0015, 0.201, 0.8962], ["O", 0.1728, 0.4772, 0.9302], ["O", 0.7154, 0.6541, 0.9025], ["Si", 0.8254, 0.9491, 0.4874], ["Al", 0.0255, 0.4318, 0.919], ["O", 0.8867, 0.8932, 0.9792], ["O", 0.1651, 0.9391, 0.8482], ["O", 0.7382, 0.8688, 0.8557], ["Al", 0.9392, 0.6716, 0.796], ["O", 0.6668, 0.6462, 0.529], ["O", 0.1742, 0.7128, 0.9137], ["O", 0.4019, 0.0808, 0.6624], ["O", 0.3793, 0.6776, 0.6603], ["O", 0.0121, 0.8528, 0.6885], ["O", 0.2052, 0.1006, 0.6301], ["O", 0.0631, 0.2551, 0.5967], ["O", 0.2852, 0.528, 0.4787], ["Si", 0.442, 0.1444, 0.4886], ["Al", 0.3233, 0.3612, 0.6696], ["O", 0.5403, 0.1728, 0.6026], ["Si", 0.1891, 0.6332, 0.4868], ["Si", 0.0078, 0.2743, 0.4721], ["O", 0.3267, 0.3486, 0.6193], ["O", 0.4769, 0.3341, 0.8428], ["Al", 0.8486, 0.7564, 0.6248], ["O", 0.5601, 0.3868, 0.5677], ["Al", 0.2761, 0.3784, 0.4918], ["O", 0.4666, 0.7972, 0.5948], ["O", 0.9995, 0.7848, 0.8238], ["O", 0.4033, 0.8353, 0.9709], ["O", 0.3252, 0.5902, 0.8758], ["O", 0.7592, 0.0883, 0.8283], ["O", 0.4953, 0.99, 0.9035], ["O", 0.2766, 0.996, 0.9364], ["Si", 0.5426, 0.454, 0.7207], ["O", 0.4294, 0.3841, 0.9793], ["O", 0.3882, 0.8243, 0.8711], ["O", 0.3573, 0.2553, 0.4699], ["O", 0.0184, 0.6657, 0.9697], ["O", 0.9966, 0.4167, 0.6519], ["O", 0.5476, 0.8262, 0.7032], ["O", 0.6671, 0.5949, 0.4508], ["O", 0.23, 0.4856, 0.677], ["Al", 0.6565, 0.8769, 0.6744], ["O", 0.5787, 0.457, 0.9116], ["O", 0.5373, 0.1094, 0.4518], ["O", 0.7877, 0.4715, 0.949], ["O", 0.5769, 0.6094, 0.9789], ["O", 0.6374, 0.3599, 0.7375], ["Al", 0.1065, 0.0078, 0.7429], ["O", 0.9049, 0.9066, 0.4477], ["O", 0.4588, 0.3881, 0.6907], ["O", 0.5608, 0.9664, 0.8189], ["O", 0.055, 0.0214, 0.5791], ["O", 0.6514, 0.8851, 0.559], ["O", 0.9812, 0.1027, 0.6501], ["Si", 0.5884, 0.2478, 0.5645], ["Al", 0.524, 0.3244, 0.7901], ["Si", 0.1113, 0.4541, 0.7833], ["O", 0.7784, 0.9511, 0.6927], ["O", 0.3659, 0.2132, 0.9223], ["O", 0.8708, 0.6819, 0.6686], ["Al", 0.3874, 0.8914, 0.9227], ["O", 0.8989, 0.2484, 0.7906], ["O", 0.588, 0.2033, 0.8895], ["Al", 0.475, 0.6956, 0.703], ["Al", 0.4893, 0.5047, 0.9521], ["O", 0.062, 0.4367, 0.7395], ["Si", 0.033, 0.2131, 0.8025], ["O", 0.9652, 0.7365, 0.5866], ["O", 0.5239, 0.491, 0.4932], ["Si", 0.248, 0.1398, 0.9323], ["O", 0.7802, 0.0797, 0.477], ["O", 0.3767, 0.5637, 0.5767], ["O", 0.9143, 0.8053, 0.9039], ["O", 0.7258, 0.9925, 0.9348], ["O", 0.209, 0.0226, 0.7056], ["O", 0.1358, 0.6415, 0.5306], ["Al", 0.8034, 0.7403, 0.8703], ["O", 0.1157, 0.4829, 0.5887], ["O", 0.4942, 0.2001, 0.7638], ["O", 0.466, 0.4633, 0.7677], ["O", 0.3595, 0.6519, 0.736], ["O", 0.7552, 0.4334, 0.5051], ["Si", 0.7147, 0.5168, 0.9107], ["O", 0.9565, 0.0349, 0.7305], ["O", 0.126, 0.1162, 0.7846], ["O", 0.3632, 0.0295, 0.497], ["O", 0.9336, 0.2565, 0.5112], ["Si", 0.7662, 0.1966, 0.797], ["Al", 0.9519, 0.9123, 0.5755], ["Al", 0.0193, 0.6994, 0.9195], ["O", 0.8772, 0.9088, 0.6221], ["O", 0.2078, 0.6856, 0.6149], ["Al", 0.8275, 0.3343, 0.5395], ["O", 0.1632, 0.1651, 0.8946], ["O", 0.9754, 0.3557, 0.8755], ["O", 0.8908, 0.9234, 0.5282], ["Al", 0.1779, 0.0872, 0.8439], ["O", 0.095, 0.6162, 0.4495], ["O", 0.0225, 0.1468, 0.8453], ["O", 0.9713, 0.565, 0.8969]]}, "definitions": "The barrier for holes is the channel's valence edge less the insulator's, and that for electrons is the insulator's conduction edge less the channel's. By our own rule, the glass's valence edge passes over one filled level for every 20 anions, which in oxides usually puts it 0.2 to 0.7 eV under the highest, and with nitrogen can put it further. Its conduction edge passes over up to as many empty levels that are spread over fewer than ten atoms.", "run_times": ["r²SCAN and HSE06 on the channel's crystal in our DFT code (8 atoms): 85 s on 16 vCPUs (Intel Xeon).", "melt, quench and vibrations of the glass with PET-MAD, 6 runs (116 atoms): 2,317 to 2,415 s each on 4 vCPUs (AMD EPYC).", "r²SCAN relaxation of the glass in our DFT code, 6 runs (116 atoms): 118 to 211 s each on 16 vCPUs (AMD EPYC, Intel Xeon).", "levels of the glass in our DFT code, once with HSE06 and twice with dielectric-dependent PBE0, 6 runs (116 atoms): 167 to 314 s each on 16 vCPUs (AMD EPYC, Intel Xeon).", "melt and quench of the insulator on the channel with PET-MAD, 10 runs (254 atoms): 779 to 1,832 s each on 16 vCPUs (AMD EPYC, Intel Xeon).", "r²SCAN relaxation of the stack in our DFT code, 10 runs (254 atoms): 167 to 515 s each on 16 vCPUs (AMD EPYC, Intel Xeon)."]}